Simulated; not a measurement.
{"formula": "MgP", "space_group": "P4_2/mnm", "property": "lattice thermal conductivity", "of": {"temperature_K": 300}, "method": {"name": "the phonons' Boltzmann equation with three-phonon, four-phonon and isotope scattering, and wave-like tunnelling between branches, on forces from r²SCAN", "program": "The DFT code, phono3py 4.13 and FourPhonon 1.3, with our own scripts for the force constants", "known_error": "In our test of r²SCAN near 300 K on 44 crystals that are bonded in three dimensions, it lay typically 13% above single crystals' measured values and 50% above polycrystals', and one in ten was off by a factor of 2."}, "notes": ["The conductivity is a mean over directions, for the perfect lattice as it is at 0 K, whether or not that survives to this temperature.", "The force constants were fitted to the forces in 90 randomly displaced supercells, with Born charges found by perturbation theory with r²SCAN.", "The strongest bonds set the cubic forces' share, which says little of a loosely held atom.", "The carriers' medians are weighted by the heat that each mode carries, and that of the free path needn't be the product of the other two. These medians follow whichever modes still carry the heat, so more scattering can raise them.", "Branches are counted from the lowest at each wavevector.", "The phonons' mesh has 1,521 wavevectors, and a listed mode's share of the heat is that of all its equivalent wavevectors together. The modes nearest Γ also stand for the longer waves that the mesh misses, so their shares, and those of the lowest frequencies, depend on the mesh.", "Tunnelling between branches is in the conductivity, and is left out of the shares of the heat and of the medians.", "The grains' walls are taken to scatter every phonon. The values by axis within one grain include tunnelling.", "Wavevectors q are in the reciprocal axes of the conventional cell."], "values": {"conductivity_W_per_m_K": 13, "conductivity_by_axis_W_per_m_K": {"a": 12, "b": 12, "c": 15}, "isotopically_pure_conductivity_W_per_m_K": 13, "conductivity_in_100_nm_grains_W_per_m_K": 7.2, "conductivity_by_axis_within_one_100_nm_grain_W_per_m_K": {"a": 6.8, "b": 6.8, "c": 7.9}, "frequency_below_which_heat_is_carried_in_100_nm_grains_cm-1": {"50%": 100, "90%": 241}, "percent_of_heat_by_the_lowest_three_branches_in_100_nm_grains": 64, "lattice_thermal_diffusivity_mm2_per_s": 8.2, "isochoric_heat_capacity_MJ_per_m3_K": 1.6, "heat_carriers": {"median_free_path_nm": 74, "median_speed_km_per_s": 3.5, "median_lifetime_ps": 19, "percent_of_heat_capacity_that_carries_half_the_heat": 1.4}, "frequency_below_which_heat_is_carried_cm-1": {"50%": 75, "90%": 187}, "percent_of_heat_by_frequency_cm-1": {"0 to 25": 8, "25 to 50": 21, "50 to 75": 21, "75 to 100": 18, "100 to 125": 10, "125 to 150": 4, "150 to 175": 6, "175 to 200": 2, "200 to 225": 2, "225 to 250": 2, "over 250": 5}, "percent_of_heat_by_branch": {"1": 24, "2": 25, "3": 29, "4": 3, "5": 1, "6": 2, "7 to 24": 17}, "modes_that_carry_the_most_heat": [{"branch": 3, "at": "q = (1/13, 0, 1/9)", "equivalent_wavevectors": 8, "frequency_cm-1": 54, "speed_km_per_s": 7.0, "lifetime_ps": 42, "percent_of_heat": 3.2}, {"branch": 2, "at": "q = (1/13, 0, 0)", "equivalent_wavevectors": 4, "frequency_cm-1": 20, "speed_km_per_s": 4.2, "lifetime_ps": 220, "percent_of_heat": 3.0}, {"branch": 3, "at": "q = (1/13, 0, 0)", "equivalent_wavevectors": 4, "frequency_cm-1": 31, "speed_km_per_s": 6.3, "lifetime_ps": 90, "percent_of_heat": 2.8}, {"branch": 3, "at": "q = (0, 0, 1/9)", "equivalent_wavevectors": 2, "frequency_cm-1": 41, "speed_km_per_s": 7.0, "lifetime_ps": 97, "percent_of_heat": 2.4}, {"branch": 1, "at": "q = (1/13, 0, 0)", "equivalent_wavevectors": 4, "frequency_cm-1": 19, "speed_km_per_s": 3.8, "lifetime_ps": 210, "percent_of_heat": 2.4}, {"branch": 3, "at": "q = (1/13, 1/13, 1/9)", "equivalent_wavevectors": 8, "frequency_cm-1": 64, "speed_km_per_s": 6.9, "lifetime_ps": 36, "percent_of_heat": 2.3}, {"branch": 1, "at": "q = (1/13, 0, 1/9)", "equivalent_wavevectors": 8, "frequency_cm-1": 27, "speed_km_per_s": 3.6, "lifetime_ps": 94, "percent_of_heat": 1.9}, {"branch": 3, "at": "q = (1/13, 1/13, 0)", "equivalent_wavevectors": 4, "frequency_cm-1": 47, "speed_km_per_s": 6.8, "lifetime_ps": 60, "percent_of_heat": 1.9}], "heat_capacity_weighted_anharmonic_linewidth_percent_of_frequency": 0.88, "cubic_forces_at_classical_thermal_displacements_percent_of_harmonic": 20, "four_phonon_percent_of_heat_carrying_phonons_scattering": 7, "tunnelling_percent_of_conductivity": 1}, "structure": {"cell": {"a": 5.305, "c": 6.412}, "sites": [["Mg", "4d", 0, 0.5, 0.25], ["P", "4f", 0.1488, 0.1488, 0]], "relaxed_in": "r²SCAN", "starting_structure": "a calculated one from the Alexandria database"}, "ground_state": {"method": "r²SCAN", "program": "dft", "energy_above_hull_meV_per_atom": 76, "magnetic_order": "none"}, "notes_on_the_results": {"notes": ["The conductivity would be 7% higher without four-phonon scattering, and 1% lower in the relaxation-time approximation.", "Our own correction for the longest sound waves, which phono3py's mesh samples poorly, gives 11% of the conductivity.", "By the fitted force constants, the lowest optical mode at Γ is 137 cm⁻¹, with 57% of its kinetic energy on Mg and 43% on P; and the lowest mode of the waves that double the cell, at R, is 86 cm⁻¹, moving the atoms mostly perpendicular to c, with 74% of its kinetic energy on P and 26% on Mg. A mode can be low because its atoms are heavy, so these shares needn't show which atom is held most loosely.", "A separate calculation of its harmonic spectrum, by frozen waves, found no imaginary mode at its own wavevectors.", "The remaining notes are on the crystal's structure and ground state.", "At its size, the gap in r²SCAN is typically 20 to 40% too narrow, by our tests, and can be under half the real one."]}, "run_times": {"this_property": ["Drawing of randomly displaced supercells: 1 s on 4 vCPUs (AMD EPYC).", "r²SCAN single point, 40 runs: from 5 s (40 atoms, 9 k-points) to 17 s (40 atoms, 18 k-points) on 16 vCPUs, summing to 5.4 min.", "r²SCAN single point, 54 runs: from 8 s (24 atoms, 9 k-points) to 18 s (32 atoms, 12 k-points) on 4 vCPUs (AMD EPYC), summing to 12 min.", "r²SCAN DFPT permittivity and Born charges with their ground state (8 atoms, 5×5×5 k-mesh, further k-points of its own for the field's response): 31 s on 16 vCPUs (AMD EPYC).", "phono3py and FourPhonon, phonon Boltzmann transport with three-phonon scattering and randomly sampled four-phonon processes, after a fit of force constants to given forces (8 atoms, 1,521 three-phonon q-points): 4.3 min on 16 vCPUs (Intel Xeon).", "Together these used 3.6 vCPU-hours."]}}